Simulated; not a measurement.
{"formula": "LaCuSi", "space_group": "P6_3/mmc", "property": "phonon-limited electrical resistivity", "method": {"name": "Harmonic phonons and their coupling to the electrons by linear response in r²SCAN, without spin–orbit coupling, and then the Boltzmann equation, whose result our own script scales to the converged plasma energy", "program": "our DFT code", "known_error": "In our tests it gave 0.35 to 1.6 times the measured resistivities of 37 compounds, and typically 0.85 times."}, "notes": ["The mesh of phonons stands for a supercell 13 Å wide. The electrons' smearing of 0.4 eV, with which the phonons were calculated, can hide a weak charge-density wave. For the sums over the Fermi surface, the phonons and their coupling were interpolated onto a much denser mesh.", "The resistivity that is given without an axis is the inverse of the conductivity's mean over directions, the mean free path is a mean too, and the plasma energy a root mean square.", "The wire is a square one along the best of three directions at right angles, whose walls scatter every electron diffusely. Wires in other directions may differ: in our two tests on cubic metals, they gave up to 7% more in NiAl, and about twice as much in ReO₃.", "In our tests on 20 superconductors, λ in r²SCAN was typically 1.5 times the value inferred from experiment."], "structure": {"cell": {"a": 4.215, "c": 8.391}, "sites": [["La", "2a", 0, 0, 0], ["Cu", "2c", "1/3", "2/3", 0.25], ["Si", "2d", "1/3", "2/3", 0.75]], "relaxed_in": "r²SCAN", "starting_structure": "a measured one from the Crystallography Open Database"}, "values": {"resistivity_300K_microohm_cm": 49, "resistivity_by_axis_300K_microohm_cm": {"a": 37, "c": 140}, "resistivity_rise_300K_percent_per_K": 0.36, "resistivity_77K_microohm_cm": 7.8, "resistivity_of_8nm_wire_along_best_of_three_axes_300K_microohm_cm": 68, "current_weighted_mean_free_path_300K_nm": 9.1, "drude_lifetime_300K_fs": 18, "electronic_thermal_conductivity_by_wiedemann_franz_300K_W_per_m_K": 15, "plasma_energy_eV": 2.4, "plasma_energy_by_axis_eV": {"a": 2.7, "c": 1.4}, "root_mean_square_fermi_speed_1e6_m_per_s": 0.4, "states_of_both_spins_at_fermi_level_per_eV_per_atom": 0.28, "electron_phonon_coupling_lambda": 0.23, "transport_electron_phonon_coupling": 0.24, "phonon_energy_below_which_half_of_the_transport_coupling_lies_meV": 16, "phonon_energy_below_which_half_of_the_resistivity_at_77K_lies_meV": 12}, "ground_state": {"method": "r²SCAN", "program": "our DFT code", "energy_above_hull_meV_per_atom": 0, "magnetic_order": "none"}, "notes_on_the_results": {"notes": ["In μΩ cm, the resistivity is 1207 times the transport coupling, λ_tr, over the square of the plasma energy in eV, times 0.95 for how fully 300 K excites the phonons, and times 0.98 for the rest: the current favours the states that scatter least, and the bands change within kT of the Fermi level. The rise with temperature and the value at 77 K are by Ziman's formula, which at 77 K lay 10 to 80% above the full Boltzmann equation in our tests.", "The mean free path isn't scaled to the converged plasma energy, and its convergence with the mesh for the Fermi surface wasn't checked. With an eighth of the points on the mesh for the Fermi surface, the resistivity comes out 4% higher, and changes by up to 5% along single directions, and the wire's differs by 10%. The full mesh's density of states is within 3% of the converged one. The phonons' own mesh wasn't refined. At q = (0.5, 0, 0) and q = (0.5, 0, 0.5) in the reciprocal axes of the cell that is given, where a distortion would double the primitive cell, the phonons are merely interpolated, so an instability there could be missed.", "The remaining notes are on the crystal's structure and ground state.", "An estimate puts this formula's other structure higher. It rests on a stored DFT result in VASP's r²SCAN, shifted by a fit to the scale of our DFT code's r²SCAN. Only the shift depends on a structure that a learned potential relaxed."]}, "run_times": {"this_property": ["Our DFT code, r²SCAN single point, 2 runs (6 atoms): 6 s (108 k-points) and 9 s (864 k-points) on 4 vCPUs (AMD EPYC).", "Our DFT code, r²SCAN relaxation (6 atoms, 405 k-points, 2 steps): 9 s on 4 vCPUs (AMD EPYC).", "Our DFT code, r²SCAN DFPT electron–phonon coupling with its ground state, Boltzmann resistivity and Eliashberg equations (6 atoms, 486 k-points, 18-point q-mesh, 9,216-point fine k- and q-mesh): 31 min on 60 vCPUs (Intel Xeon).", "Together these used 31 vCPU-hours."]}}